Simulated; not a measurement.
{"formula": "BaScBS4", "space_group": "P2_1/m", "property": "dielectric response", "method": {"name": "r²SCAN perturbation theory, at 0 K", "program": "dft", "known_error": "In our tests against measurements, in r²SCAN, electronic permittivities over 5, in transition metals' compounds, were typically 16% too high (12 crystals)."}, "notes": ["The indices and the reflectance, at normal incidence, hold well below the gap and above the vibrations, and the polarisability is by Clausius and Mossotti's relation. A single permittivity is a mean over directions, and the single index and the reflectance follow from the mean electronic permittivity. The principal indices are listed lowest first, and the birefringence is their spread.", "Tensors have x along a and y in the plane of a and b, and a Born tensor is that of the atom at its site's listed position, with a row for each direction of the field. An element's sites are numbered in the structure's order.", "The listed frequencies are harmonic, at Γ and transverse, with each degenerate set given once, and a negative one is imaginary. Stability away from Γ wasn't calculated.", "The remaining notes are on the crystal's structure and ground state.", "The gap in r²SCAN is typically 20 to 30% too narrow, by our tests."], "caution": "Some of these results are doubtful; see the notes after them.", "structure": {"cell": {"a": 5.956, "b": 6.379, "c": 8.199, "beta": 108.58}, "sites": [["Ba", "2e", 0.231, 0.25, 0.4304], ["Sc", "2e", 0.2708, 0.25, 0.9481], ["B", "2e", 0.7139, 0.25, 0.8279], ["S", "2e", 0.8978, 0.25, 0.6677], ["S", "2e", 0.9214, 0.25, 0.0593], ["S", "4f", 0.4953, 0.5096, 0.2091]], "relaxed_in": "r²SCAN", "starting_structure": "a calculated one from the Alexandria database"}, "values": {"static_permittivity": null, "electronic_permittivity": 5.93, "ionic_permittivity": null, "refractive_index": 2.43, "principal_refractive_indices": [2.342, 2.455, 2.503], "birefringence": 0.161, "reflectance_below_the_gap": 0.174, "electronic_polarisability_Å3_per_formula_unit": 21.9, "static_permittivity_tensor": null, "electronic_permittivity_tensor": [[6.22, 0, -0.18], [0, 6.03, 0], [-0.18, 0, 5.53]], "born_charges_e": [{"site": "Ba", "mean": 3.03, "tensor": [[2.48, 0, -0.14], [0, 2.6, 0], [-0.2, 0, 4.01]]}, {"site": "Sc", "mean": 3.58, "tensor": [[4.5, 0, -0.33], [0, 3.62, 0], [-0.06, 0, 2.62]]}, {"site": "B", "mean": 1.62, "tensor": [[2.02, 0, 0.11], [0, 1.53, 0], [-0.25, 0, 1.31]]}, {"site": "S1", "mean": -2.16, "tensor": [[-2.54, 0, 0.22], [0, -1.6, 0], [0.34, 0, -2.35]]}, {"site": "S2", "mean": -2.13, "tensor": [[-2.43, 0, -0.22], [0, -1.84, 0], [-0.22, 0, -2.12]]}, {"site": "S3", "mean": -1.97, "tensor": [[-2.01, -0.16, 0.18], [-0.22, -2.15, -0.19], [0.19, -0.09, -1.74]]}], "infrared_active_frequencies_cm-1": [-100, 73, 84, 136, 163, 190, 208, 214, 225, 245, 260, 291, 329, 342, 405, 599, 604, 673], "permittivity_that_each_adds": null, "other_optical_frequencies_cm-1": [63, 67, 90, 98, 135, 147, 150, 176, 190, 193, 200, 235, 258, 274, 295, 314, 332, 404, 597, 606, 664], "highest_polar_longitudinal_frequency_cm-1": 692}, "ground_state": {"method": "r²SCAN", "program": "dft", "energy_above_hull_meV_per_atom": 73, "magnetic_order": "none"}, "notes_on_the_results": {"notes": ["The static permittivity is too unsure to count as a result. A vibration at Γ is imaginary, at 100i cm⁻¹, so in r²SCAN the crystal would distort, unless zero-point motion or heat holds it. The ions' response holds only at a minimum. Moving the atoms along the vibration at 100i cm⁻¹ would lower the space group to P2_1. From the electrons and the real vibrations alone, the static permittivity would be 10.4 along b, and from 12.2 to 14.8 in the plane of a and c, with a mean of 12.5. That leaves out a polar vibration that came out imaginary or at zero, so a real crystal's value may be far higher for a field along that vibration's dipole.", "The lowest optical vibration's kinetic energy is 77% S and 23% Sc, and the highest one's 84% B and 15% S.", "By site, the lowest vibration's kinetic energy is 67% S2 and 23% Sc.", "The structure's symmetry forbids piezoelectricity."]}, "run_times": {"this_property": ["r²SCAN DFPT Γ-point phonons, permittivity and Born charges with their ground state (14 atoms, 60 k-points, further k-points of its own for the field's response): 48 s on 16 vCPUs (Intel Xeon)."]}}